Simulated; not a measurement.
{"title": "Ru dissolved in NbAl₃", "series": ["Guests in NbAl₃, on the Al site", "Guests in NbAl₃, on the Nb site", "Ru in intermetallic compounds, on a host atom's site"], "method": "Plane-wave PAW DFT in our DFT code, in a neutral periodic cell of the ideal crystal, of fixed size, at 0 K, with no zero-point energy or spin–orbit coupling. The learned potential PET-OMat-S 1.0 proposed starting structures, and gives none of the values. r²SCAN relaxed them with quicker settings: a 2×2×2 k-mesh, a smearing of 0.2 eV, coarser grids, larger cores for a host's late metals, and plane waves that fade out around 390 eV. r²SCAN's energies are single points at those structures, on a 6×6×5 mesh (interpolated from a coarser one) with that cutoff at 450 eV and a search for lower electronic and magnetic states, and are extrapolated from a smearing of 0.1 eV to none. PBEsol, RPBE and optB86b-vdW gave single points on the coarse mesh, with spin only where r²SCAN has moments and with those structures stretched to each one's own lattice, and take r²SCAN's correction for the mesh.", "definitions": "A solution energy is that of putting one guest atom in the crystal, and is positive where that costs energy. The guest comes from hexagonal close-packed Ru. A removed host atom goes to a reservoir at either of two limits. Each is where the host meets that pure element (body-centred cubic Nb; face-centred cubic Al) or, if that comes first, where the other element's vacancies cost nothing. Each method has its own limits, which are named as in r²SCAN. These are outer bounds, which ignore antisites, the host's other compounds and any that the guest would form. A relaxation volume is by how much the defect would swell the crystal at a fixed shape (which the bulk modulus also assumes), from the cell's pressure. The strain energy is roughly what that swelling would take off the solution energy, and hasn't been taken off. A route's highest saddle includes the making of any vacancy, and so is its activation energy in equilibrium, along its easiest direction. Routes and sites that aren't listed aren't compared, and may be lower.", "known_errors": "These solution energies haven't been checked against measurements. In compounds, activation energies were on average 51% off the measured ones, and 9 of 10 were too high. That misses our mark for the values. In tests, a final mesh 1.6 times as dense moved 9 solution energies by 0.03 eV on average (0.9% of their size, and 0.06 eV at most). Cells of twice the size moved 15 solution energies by 0.05 eV on average (1.4% of their size, and 0.19 eV at most). VASP in our DFT code's place moved 9 solution energies by 0.01 eV on average (0.3% of their size, and 0.03 eV at most).", "doubts": ["Some of these results are doubtful; see the notes after them."], "host": {"name": "NbAl₃", "structure": "TiAl₃ type", "space_group": "I4/mmm (139)", "r²SCAN lattice constants, Å": [3.835, 3.835, 8.579], "r²SCAN bulk modulus, GPa": 136, "supercell": "108 sites, at least 11.5 Å from their images", "formation energy, eV per atom": {"r²SCAN": -0.48, "PBEsol": -0.42, "RPBE": -0.42, "optB86b-vdW": -0.42}, "r²SCAN mean Bader charges, e": {"Nb": -0.58, "Al": 0.19}, "r²SCAN chemical potentials, in eV from the pure elements'": {"Nb-rich": {"Nb": 0.0, "Al": -0.64}, "Al-rich": {"Nb": -1.93, "Al": 0.0}}}, "sites": {"on the Nb site": {"solution energy, eV": {"against pure Nb": {"r²SCAN": 0.67, "PBEsol": 0.64, "RPBE": 0.55, "optB86b-vdW": 0.62}, "Nb-rich": {"r²SCAN": 0.67, "PBEsol": 0.64, "RPBE": 0.55, "optB86b-vdW": 0.62}, "Al-rich": {"r²SCAN": -1.25, "PBEsol": -1.05, "RPBE": -1.12, "optB86b-vdW": -1.06}}, "agreement": "r²SCAN, PBEsol, RPBE and optB86b-vdW put its value against pure Nb from 0.55 to 0.67 eV, a spread of 18% of r²SCAN's value.", "in r²SCAN": {"guest's nearest atoms' distances, Å": {"Al": [2.64, 2.64, 2.66, 2.66, 2.87, 2.87, 2.87, 2.87, 2.87, 2.87, 2.88, 2.88]}, "guest's Bader charge, e": -2.5, "guest's Bader volume, Å³": 27.0, "guest's moment, μB": 0.0, "relaxation volume, Å³": -5.6, "those distances in the perfect crystal, Å": {"Al": [2.71, 2.71, 2.71, 2.71, 2.88, 2.88, 2.88, 2.88, 2.88, 2.88, 2.88, 2.88]}, "guest's distance from the site, Å": 0.01, "largest move of a host atom, Å": 0.06, "strain energy of the fixed cell, eV": 0.01, "atoms around the guest (x y z from it, Å)": "Al -1.86 -1.88 0.00; Al -1.86 1.88 0.00; Al 1.89 -1.87 0.00; Al 1.89 1.87 0.00; Al -1.91 0.00 2.13; Al -1.91 0.00 -2.13; Al 0.01 -1.92 2.13; Al 0.01 -1.92 -2.13; Al 0.01 1.93 2.13; Al 0.01 1.93 -2.13; Al 1.94 0.00 2.13; Al 1.94 0.00 -2.14"}}, "on the Al site": {"solution energy, eV": {"against pure Al": {"r²SCAN": 1.32, "PBEsol": 1.22, "RPBE": 1.07, "optB86b-vdW": 1.2}, "Nb-rich": {"r²SCAN": 0.68, "PBEsol": 0.65, "RPBE": 0.51, "optB86b-vdW": 0.64}, "Al-rich": {"r²SCAN": 1.32, "PBEsol": 1.22, "RPBE": 1.07, "optB86b-vdW": 1.2}}, "agreement": "r²SCAN, PBEsol, RPBE and optB86b-vdW put its value against pure Al from 1.07 to 1.32 eV, a spread of 19% of r²SCAN's value.", "in r²SCAN": {"guest's nearest atoms' distances, Å": {"Al": [2.64, 2.64, 2.64, 2.64, 2.72, 2.72, 2.73, 2.73], "Nb": [2.91, 2.91, 2.93, 2.93]}, "guest's Bader charge, e": -2.77, "guest's Bader volume, Å³": 25.7, "guest's moment, μB": 0.63, "relaxation volume, Å³": 1.1, "those distances in the perfect crystal, Å": {"Al": [2.71, 2.71, 2.71, 2.71, 2.88, 2.88, 2.88, 2.88], "Nb": [2.88, 2.88, 2.88, 2.88]}, "guest's distance from the site, Å": 0.01, "largest move of a host atom, Å": 0.16, "strain energy of the fixed cell, eV": 0.0, "atoms around the guest (x y z from it, Å)": "Al 1.87 1.87 0.01; Al -1.87 -1.87 0.01; Al -1.87 1.87 0.01; Al 1.87 -1.87 0.01; Al 0.00 -1.86 -1.99; Al 0.00 1.86 -1.99; Al -1.86 0.00 2.00; Al 1.86 0.00 2.00; Nb 1.96 0.00 -2.16; Nb -1.96 0.00 -2.16; Nb 0.00 -1.96 2.18; Nb 0.00 1.96 2.18", "each Wyckoff site's energy over the lowest, with the quicker settings, eV": [["2b", 0.62], ["4d", 0.0]]}}}, "compared": {"Nb-rich": {"lowest of these sites": {"r²SCAN": "Nb site", "PBEsol": "Nb site", "RPBE": "Al site", "optB86b-vdW": "Nb site"}, "each route's highest saddle over the guest on its lowest site, eV": {"by Al vacancies": {"r²SCAN": 2.87, "PBEsol": 2.89, "RPBE": 2.64, "optB86b-vdW": 2.74}}}, "Al-rich": {"lowest of these sites": {"r²SCAN": "Nb site", "PBEsol": "Nb site", "RPBE": "Nb site", "optB86b-vdW": "Nb site"}, "each route's highest saddle over the guest on its lowest site, eV": {"by Al vacancies": {"r²SCAN": 6.08, "PBEsol": 5.72, "RPBE": 5.38, "optB86b-vdW": 5.54}}}}, "notes_on_the_results": {"doubts": ["The route by Al vacancies has doubts, which its own record lists."]}, "run_times": ["r²SCAN relaxation of the perfect supercell, in our DFT code (108 atoms): 38 s on 16 vCPUs (AMD EPYC).", "r²SCAN single points at the full cutoff, on the fine mesh with a search for lower electronic states, and on the coarse mesh, in our DFT code, 3 runs (108 atoms): 28 to 50 s each on one H100.", "single points in PBEsol, RPBE, optB86b-vdW, in our DFT code, 3 runs (108 atoms): 10 to 20 s each on one H100.", "relaxations of a reference crystal or molecule in each functional, in our DFT code, 8 runs (1 to 4 atoms): 4 to 59 s each on 8 vCPUs (AMD EPYC, AMD EPYC 9755).", "a search for single sites' forms with the learned potential PET-OMat-S 1.0, which only proposes structures, 2 runs (108 atoms): 78 to 89 s each on 4 vCPUs (AMD EPYC).", "r²SCAN relaxations of one site, in our DFT code, 2 runs (108 atoms): 394 to 426 s each on 8 vCPUs (AMD EPYC 9755)."]}